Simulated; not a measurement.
{"formula": "WO(SO4)2", "space_group": "P2_1/c", "property": "infrared spectrum", "method": {"name": "r²SCAN+rVV10, from the harmonic vibrations at Γ and the Born charges, with the response to a field in r²SCAN", "program": "dft", "known_error": "In our tests of r²SCAN on 200 measured infrared and Raman lines of 41 crystals, half of the frequencies were within 1.6% and nine in ten within 7%, soft ones worst, but no intensity was compared with a measurement."}, "notes": ["By symmetry, the optical modes are 36Ag + 36Bg, seen in Raman spectra alone; and 35Au + 34Bu, seen in infrared spectra alone.", "Only a few kinds of bond are examined in naming a mode's motion, so it may also stretch others.", "The lines are at their harmonic, transverse frequencies. Stability away from Γ wasn't calculated. Intensities are areas, averaged over directions and for a mole of the formula as it's written. A relative one has the largest as 100, and is null where symmetry forbids the line. Brackets give the direction of the field that is absorbed. Only the main shares of the kinetic energy are given.", "The values leave out spin–orbit coupling.", "The remaining notes are on the crystal's structure and ground state.", "In a wide-gap oxide of Ti, V, Nb, Ta, Mo or W, the gap in r²SCAN+rVV10 is typically 0 to 15% below the measured edge of absorption, by our tests.", "With spin–orbit coupling a gap in r²SCAN+rVV10 is usually too narrow, so it needn't be nearer the real one than the gap without."], "caution": "The crystal's structure or ground state is in some doubt; see the notes after the results.", "structure": {"cell": {"a": 7.429, "b": 11.686, "c": 8.97, "beta": 124.24}, "sites": [["W", "4e", 0.1699, 0.1476, 0.2518], ["S", "4e", 0.0477, 0.6725, 0.0868], ["S", "4e", 0.3146, 0.5255, 0.6395], ["O", "4e", 0.0295, 0.7489, 0.7127], ["O", "4e", 0.059, 0.0683, 0.3919], ["O", "4e", 0.1152, 0.2124, 0.6032], ["O", "4e", 0.1481, 0.5925, 0.484], ["O", "4e", 0.2535, 0.5203, 0.7778], ["O", "4e", 0.2592, 0.6577, 0.1283], ["O", "4e", 0.2733, 0.1023, 0.0912], ["O", "4e", 0.4043, 0.1962, 0.4315], ["O", "4e", 0.4703, 0.0621, 0.7884]], "relaxed_in": "r²SCAN+rVV10", "starting_structure": "a measured one from the Crystallography Open Database"}, "values": {"infrared_active_lines": 69, "strongest_line_cm-1": 1376, "its_intensity_km_per_mol": 831, "total_intensity_km_per_mol": 7353, "highest_polar_longitudinal_frequency_cm-1": 1436, "lines": [{"frequency_cm-1": 31, "symmetry": "Bg", "relative_intensity": null, "raman_active": true, "kinetic_energy": "O 60%, W 20%, S 19%"}, {"frequency_cm-1": 36, "symmetry": "Ag", "relative_intensity": null, "raman_active": true, "kinetic_energy": "W 46%, O 40%"}, {"frequency_cm-1": 42, "symmetry": "Au (∥ b)", "relative_intensity": 0, "raman_active": false, "kinetic_energy": "O 46%, W 43%"}, {"frequency_cm-1": 51, "symmetry": "Bg", "relative_intensity": null, "raman_active": true, "kinetic_energy": "O 54%, W 34%"}, {"frequency_cm-1": 61, "symmetry": "Bu (⊥ b)", "relative_intensity": 0, "raman_active": false, "kinetic_energy": "O 46%, W 35%, S 18%"}, {"frequency_cm-1": 61, "symmetry": "Ag", "relative_intensity": null, "raman_active": true, "kinetic_energy": "W 47%, O 39%"}, {"frequency_cm-1": 68, "symmetry": "Au (∥ b)", "relative_intensity": 0, "raman_active": false, "kinetic_energy": "O 75%, S 16%"}, {"frequency_cm-1": 75, "symmetry": "Bg", "relative_intensity": null, "raman_active": true, "kinetic_energy": "O 57%, W 30%"}, {"frequency_cm-1": 82, "symmetry": "Ag", "relative_intensity": null, "raman_active": true, "kinetic_energy": "O 66%, S 24%", "motion": "shifts SO₄ groups"}, {"frequency_cm-1": 84, "symmetry": "Bu (⊥ b)", "relative_intensity": 0, "raman_active": false, "kinetic_energy": "O 80%", "motion": "turns SO₄ groups"}, {"frequency_cm-1": 86, "symmetry": "Au (∥ b)", "relative_intensity": 0, "raman_active": false, "kinetic_energy": "O 48%, W 32%, S 20%", "motion": "shifts SO₄ groups"}, {"frequency_cm-1": 96, "symmetry": "Bg", "relative_intensity": null, "raman_active": true, "kinetic_energy": "O 50%, W 43%"}, {"frequency_cm-1": 101, "symmetry": "Bu (⊥ b)", "relative_intensity": 0, "raman_active": false, "kinetic_energy": "O 81%"}, {"frequency_cm-1": 104, "symmetry": "Ag", "relative_intensity": null, "raman_active": true, "kinetic_energy": "O 50%, W 42%"}, {"frequency_cm-1": 111, "symmetry": "Au (∥ b)", "relative_intensity": 0, "raman_active": false, "kinetic_energy": "O 85%", "motion": "turns SO₄ groups"}, {"frequency_cm-1": 118, "symmetry": "Au (∥ b)", "relative_intensity": 0, "raman_active": false, "kinetic_energy": "O 72%"}, {"frequency_cm-1": 123, "symmetry": "Ag", "relative_intensity": null, "raman_active": true, "kinetic_energy": "O 78%"}, {"frequency_cm-1": 124, "symmetry": "Bg", "relative_intensity": null, "raman_active": true, "kinetic_energy": "O 75%, S 22%", "motion": "shifts SO₄ groups"}, {"frequency_cm-1": 135, "symmetry": "Bu (⊥ b)", "relative_intensity": 1, "raman_active": false, "kinetic_energy": "O 69%, W 16%, S 15%"}, {"frequency_cm-1": 141, "symmetry": "Ag", "relative_intensity": null, "raman_active": true, "kinetic_energy": "O 66%, W 25%"}, {"frequency_cm-1": 153, "symmetry": "Bg", "relative_intensity": null, "raman_active": true, "kinetic_energy": "O 53%, W 43%"}, {"frequency_cm-1": 162, "symmetry": "Bu (⊥ b)", "relative_intensity": 5, "raman_active": false, "kinetic_energy": "O 80%"}, {"frequency_cm-1": 164, "symmetry": "Au (∥ b)", "relative_intensity": 4, "raman_active": false, "kinetic_energy": "O 74%, S 15%"}, {"frequency_cm-1": 169, "symmetry": "Ag", "relative_intensity": null, "raman_active": true, "kinetic_energy": "O 79%", "motion": "turns SO₄ groups"}, {"frequency_cm-1": 178, "symmetry": "Ag", "relative_intensity": null, "raman_active": true, "kinetic_energy": "O 82%"}, {"frequency_cm-1": 178, "symmetry": "Bg", "relative_intensity": null, "raman_active": true, "kinetic_energy": "O 78%"}, {"frequency_cm-1": 179, "symmetry": "Bu (⊥ b)", "relative_intensity": 3, "raman_active": false, "kinetic_energy": "O 68%, W 20%"}, {"frequency_cm-1": 182, "symmetry": "Au (∥ b)", "relative_intensity": 1, "raman_active": false, "kinetic_energy": "O 64%, W 25%"}, {"frequency_cm-1": 185, "symmetry": "Ag", "relative_intensity": null, "raman_active": true, "kinetic_energy": "O 85%", "motion": "turns SO₄ groups"}, {"frequency_cm-1": 185, "symmetry": "Bg", "relative_intensity": null, "raman_active": true, "kinetic_energy": "O 87%", "motion": "turns SO₄ groups"}, {"frequency_cm-1": 196, "symmetry": "Bg", "relative_intensity": null, "raman_active": true, "kinetic_energy": "O 71%, S 16%"}, {"frequency_cm-1": 197, "symmetry": "Bu (⊥ b)", "relative_intensity": 2, "raman_active": false, "kinetic_energy": "O 92%", "motion": "turns SO₄ groups"}, {"frequency_cm-1": 204, "symmetry": "Au (∥ b)", "relative_intensity": 0, "raman_active": false, "kinetic_energy": "O 90%", "motion": "turns SO₄ groups"}, {"frequency_cm-1": 231, "symmetry": "Ag", "relative_intensity": null, "raman_active": true, "kinetic_energy": "O 80%, S 17%"}, {"frequency_cm-1": 232, "symmetry": "Bu (⊥ b)", "relative_intensity": 1, "raman_active": false, "kinetic_energy": "O 81%"}, {"frequency_cm-1": 237, "symmetry": "Bg", "relative_intensity": null, "raman_active": true, "kinetic_energy": "O 72%, W 21%"}, {"frequency_cm-1": 238, "symmetry": "Ag", "relative_intensity": null, "raman_active": true, "kinetic_energy": "O 75%"}, {"frequency_cm-1": 245, "symmetry": "Bu (⊥ b)", "relative_intensity": 2, "raman_active": false, "kinetic_energy": "O 74%, W 17%"}, {"frequency_cm-1": 246, "symmetry": "Au (∥ b)", "relative_intensity": 0, "raman_active": false, "kinetic_energy": "O 73%, W 21%"}, {"frequency_cm-1": 262, "symmetry": "Au (∥ b)", "relative_intensity": 9, "raman_active": false, "kinetic_energy": "O 70%, W 23%"}, {"frequency_cm-1": 264, "symmetry": "Bg", "relative_intensity": null, "raman_active": true, "kinetic_energy": "O 71%, W 18%"}, {"frequency_cm-1": 273, "symmetry": "Ag", "relative_intensity": null, "raman_active": true, "kinetic_energy": "O 73%, S 24%", "motion": "shifts SO₄ groups"}, {"frequency_cm-1": 273, "symmetry": "Bg", "relative_intensity": null, "raman_active": true, "kinetic_energy": "O 83%"}, {"frequency_cm-1": 278, "symmetry": "Bu (⊥ b)", "relative_intensity": 5, "raman_active": false, "kinetic_energy": "O 70%, S 22%", "motion": "shifts SO₄ groups"}, {"frequency_cm-1": 280, "symmetry": "Au (∥ b)", "relative_intensity": 2, "raman_active": false, "kinetic_energy": "O 82%"}, {"frequency_cm-1": 285, "symmetry": "Ag", "relative_intensity": null, "raman_active": true, "kinetic_energy": "O 74%"}, {"frequency_cm-1": 287, "symmetry": "Bg", "relative_intensity": null, "raman_active": true, "kinetic_energy": "O 79%, S 18%"}, {"frequency_cm-1": 295, "symmetry": "Bu (⊥ b)", "relative_intensity": 2, "raman_active": false, "kinetic_energy": "O 82%"}, {"frequency_cm-1": 296, "symmetry": "Au (∥ b)", "relative_intensity": 3, "raman_active": false, "kinetic_energy": "O 71%"}, {"frequency_cm-1": 297, "symmetry": "Ag", "relative_intensity": null, "raman_active": true, "kinetic_energy": "O 89%"}, {"frequency_cm-1": 303, "symmetry": "Au (∥ b)", "relative_intensity": 0, "raman_active": false, "kinetic_energy": "O 81%"}, {"frequency_cm-1": 304, "symmetry": "Bg", "relative_intensity": null, "raman_active": true, "kinetic_energy": "O 81%, S 15%"}, {"frequency_cm-1": 309, "symmetry": "Bu (⊥ b)", "relative_intensity": 0, "raman_active": false, "kinetic_energy": "O 89%"}, {"frequency_cm-1": 314, "symmetry": "Bu (⊥ b)", "relative_intensity": 30, "raman_active": false, "kinetic_energy": "O 65%, W 27%"}, {"frequency_cm-1": 319, "symmetry": "Au (∥ b)", "relative_intensity": 0, "raman_active": false, "kinetic_energy": "O 88%", "motion": "turns SO₄ groups"}, {"frequency_cm-1": 319, "symmetry": "Bg", "relative_intensity": null, "raman_active": true, "kinetic_energy": "O 87%"}, {"frequency_cm-1": 320, "symmetry": "Bu (⊥ b)", "relative_intensity": 2, "raman_active": false, "kinetic_energy": "O 74%, W 19%"}, {"frequency_cm-1": 323, "symmetry": "Ag", "relative_intensity": null, "raman_active": true, "kinetic_energy": "O 60%, W 28%"}, {"frequency_cm-1": 328, "symmetry": "Ag", "relative_intensity": null, "raman_active": true, "kinetic_energy": "O 93%"}, {"frequency_cm-1": 341, "symmetry": "Au (∥ b)", "relative_intensity": 4, "raman_active": false, "kinetic_energy": "O 73%, S 17%", "motion": "shifts SO₄ groups"}, {"frequency_cm-1": 348, "symmetry": "Bg", "relative_intensity": null, "raman_active": true, "kinetic_energy": "O 70%, S 15%"}, {"frequency_cm-1": 348, "symmetry": "Ag", "relative_intensity": null, "raman_active": true, "kinetic_energy": "O 70%, S 19%"}, {"frequency_cm-1": 353, "symmetry": "Au (∥ b)", "relative_intensity": 0, "raman_active": false, "kinetic_energy": "O 71%, S 19%"}, {"frequency_cm-1": 358, "symmetry": "Bu (⊥ b)", "relative_intensity": 0, "raman_active": false, "kinetic_energy": "O 79%"}, {"frequency_cm-1": 360, "symmetry": "Bg", "relative_intensity": null, "raman_active": true, "kinetic_energy": "O 65%, S 21%"}, {"frequency_cm-1": 369, "symmetry": "Bg", "relative_intensity": null, "raman_active": true, "kinetic_energy": "O 99%", "motion": "bends SO₄ groups"}, {"frequency_cm-1": 369, "symmetry": "Ag", "relative_intensity": null, "raman_active": true, "kinetic_energy": "O 100%", "motion": "bends SO₄ groups"}, {"frequency_cm-1": 398, "symmetry": "Bu (⊥ b)", "relative_intensity": 0, "raman_active": false, "kinetic_energy": "O 98%", "motion": "bends SO₄ groups"}, {"frequency_cm-1": 400, "symmetry": "Au (∥ b)", "relative_intensity": 0, "raman_active": false, "kinetic_energy": "O 98%", "motion": "bends SO₄ groups"}, {"frequency_cm-1": 442, "symmetry": "Ag", "relative_intensity": null, "raman_active": true, "kinetic_energy": "O 96%", "motion": "bends SO₄ groups"}, {"frequency_cm-1": 443, "symmetry": "Bu (⊥ b)", "relative_intensity": 5, "raman_active": false, "kinetic_energy": "O 96%", "motion": "bends SO₄ groups"}, {"frequency_cm-1": 444, "symmetry": "Au (∥ b)", "relative_intensity": 5, "raman_active": false, "kinetic_energy": "O 99%", "motion": "bends SO₄ groups"}, {"frequency_cm-1": 450, "symmetry": "Bg", "relative_intensity": null, "raman_active": true, "kinetic_energy": "O 99%", "motion": "bends SO₄ groups"}, {"frequency_cm-1": 511, "symmetry": "Au (∥ b)", "relative_intensity": 0, "raman_active": false, "kinetic_energy": "O 85%", "motion": "bends SO₄ groups"}, {"frequency_cm-1": 511, "symmetry": "Bg", "relative_intensity": null, "raman_active": true, "kinetic_energy": "O 84%", "motion": "bends SO₄ groups"}, {"frequency_cm-1": 525, "symmetry": "Bu (⊥ b)", "relative_intensity": 1, "raman_active": false, "kinetic_energy": "O 86%", "motion": "bends SO₄ groups"}, {"frequency_cm-1": 527, "symmetry": "Ag", "relative_intensity": null, "raman_active": true, "kinetic_energy": "O 86%", "motion": "bends SO₄ groups"}, {"frequency_cm-1": 533, "symmetry": "Bu (⊥ b)", "relative_intensity": 5, "raman_active": false, "kinetic_energy": "O 81%, S 17%", "motion": "bends SO₄ groups"}, {"frequency_cm-1": 534, "symmetry": "Au (∥ b)", "relative_intensity": 0, "raman_active": false, "kinetic_energy": "O 80%, S 19%", "motion": "bends SO₄ groups"}, {"frequency_cm-1": 548, "symmetry": "Bg", "relative_intensity": null, "raman_active": true, "kinetic_energy": "O 86%", "motion": "bends SO₄ groups"}, {"frequency_cm-1": 549, "symmetry": "Ag", "relative_intensity": null, "raman_active": true, "kinetic_energy": "O 85%", "motion": "bends SO₄ groups"}, {"frequency_cm-1": 573, "symmetry": "Ag", "relative_intensity": null, "raman_active": true, "kinetic_energy": "O 79%, S 20%", "motion": "bends SO₄ groups"}, {"frequency_cm-1": 573, "symmetry": "Bu (⊥ b)", "relative_intensity": 9, "raman_active": false, "kinetic_energy": "O 78%, S 21%", "motion": "bends SO₄ groups"}, {"frequency_cm-1": 573, "symmetry": "Au (∥ b)", "relative_intensity": 0, "raman_active": false, "kinetic_energy": "O 79%, S 20%", "motion": "bends SO₄ groups"}, {"frequency_cm-1": 574, "symmetry": "Bg", "relative_intensity": null, "raman_active": true, "kinetic_energy": "O 80%, S 20%", "motion": "bends SO₄ groups"}, {"frequency_cm-1": 590, "symmetry": "Au (∥ b)", "relative_intensity": 7, "raman_active": false, "kinetic_energy": "O 80%, S 19%", "motion": "bends SO₄ groups"}, {"frequency_cm-1": 592, "symmetry": "Bg", "relative_intensity": null, "raman_active": true, "kinetic_energy": "O 80%, S 20%", "motion": "bends SO₄ groups"}, {"frequency_cm-1": 596, "symmetry": "Bu (⊥ b)", "relative_intensity": 1, "raman_active": false, "kinetic_energy": "O 79%, S 20%", "motion": "bends SO₄ groups"}, {"frequency_cm-1": 600, "symmetry": "Ag", "relative_intensity": null, "raman_active": true, "kinetic_energy": "O 77%, S 22%", "motion": "bends SO₄ groups"}, {"frequency_cm-1": 616, "symmetry": "Bg", "relative_intensity": null, "raman_active": true, "kinetic_energy": "O 85%, S 15%", "motion": "bends SO₄ groups"}, {"frequency_cm-1": 616, "symmetry": "Bu (⊥ b)", "relative_intensity": 20, "raman_active": false, "kinetic_energy": "O 85%", "motion": "bends SO₄ groups"}, {"frequency_cm-1": 619, "symmetry": "Au (∥ b)", "relative_intensity": 0, "raman_active": false, "kinetic_energy": "O 87%", "motion": "bends SO₄ groups"}, {"frequency_cm-1": 621, "symmetry": "Ag", "relative_intensity": null, "raman_active": true, "kinetic_energy": "O 88%", "motion": "bends SO₄ groups"}, {"frequency_cm-1": 624, "symmetry": "Bu (⊥ b)", "relative_intensity": 7, "raman_active": false, "kinetic_energy": "O 87%", "motion": "bends SO₄ groups"}, {"frequency_cm-1": 626, "symmetry": "Ag", "relative_intensity": null, "raman_active": true, "kinetic_energy": "O 89%", "motion": "bends SO₄ groups"}, {"frequency_cm-1": 637, "symmetry": "Au (∥ b)", "relative_intensity": 18, "raman_active": false, "kinetic_energy": "O 81%, S 17%", "motion": "bends SO₄ groups"}, {"frequency_cm-1": 650, "symmetry": "Bg", "relative_intensity": null, "raman_active": true, "kinetic_energy": "O 84%", "motion": "bends SO₄ groups"}, {"frequency_cm-1": 667, "symmetry": "Ag", "relative_intensity": null, "raman_active": true, "kinetic_energy": "O 72%, S 27%", "motion": "bends SO₄ groups"}, {"frequency_cm-1": 669, "symmetry": "Au (∥ b)", "relative_intensity": 21, "raman_active": false, "kinetic_energy": "O 73%, S 26%", "motion": "bends SO₄ groups"}, {"frequency_cm-1": 674, "symmetry": "Bu (⊥ b)", "relative_intensity": 69, "raman_active": false, "kinetic_energy": "O 71%, S 28%", "motion": "bends SO₄ groups"}, {"frequency_cm-1": 685, "symmetry": "Bg", "relative_intensity": null, "raman_active": true, "kinetic_energy": "O 79%, S 21%", "motion": "bends SO₄ groups"}, {"frequency_cm-1": 709, "symmetry": "Ag", "relative_intensity": null, "raman_active": true, "kinetic_energy": "O 79%, S 21%", "motion": "bends SO₄ groups"}, {"frequency_cm-1": 712, "symmetry": "Bg", "relative_intensity": null, "raman_active": true, "kinetic_energy": "O 84%", "motion": "bends SO₄ groups"}, {"frequency_cm-1": 720, "symmetry": "Au (∥ b)", "relative_intensity": 13, "raman_active": false, "kinetic_energy": "O 89%", "motion": "bends SO₄ groups"}, {"frequency_cm-1": 723, "symmetry": "Bu (⊥ b)", "relative_intensity": 4, "raman_active": false, "kinetic_energy": "O 88%", "motion": "bends SO₄ groups"}, {"frequency_cm-1": 896, "symmetry": "Bu (⊥ b)", "relative_intensity": 31, "raman_active": false, "kinetic_energy": "O 63%, S 37%", "motion": "stretches S–O antisymmetrically"}, {"frequency_cm-1": 900, "symmetry": "Ag", "relative_intensity": null, "raman_active": true, "kinetic_energy": "O 61%, S 38%", "motion": "stretches S–O antisymmetrically"}, {"frequency_cm-1": 901, "symmetry": "Au (∥ b)", "relative_intensity": 0, "raman_active": false, "kinetic_energy": "O 63%, S 37%", "motion": "stretches S–O antisymmetrically"}, {"frequency_cm-1": 902, "symmetry": "Bg", "relative_intensity": null, "raman_active": true, "kinetic_energy": "O 61%, S 39%", "motion": "stretches S–O antisymmetrically"}, {"frequency_cm-1": 928, "symmetry": "Au (∥ b)", "relative_intensity": 56, "raman_active": false, "kinetic_energy": "O 81%, S 19%", "motion": "stretches S–O"}, {"frequency_cm-1": 928, "symmetry": "Ag", "relative_intensity": null, "raman_active": true, "kinetic_energy": "O 86%", "motion": "stretches S–O"}, {"frequency_cm-1": 934, "symmetry": "Bg", "relative_intensity": null, "raman_active": true, "kinetic_energy": "O 87%", "motion": "stretches S–O"}, {"frequency_cm-1": 940, "symmetry": "Bu (⊥ b)", "relative_intensity": 19, "raman_active": false, "kinetic_energy": "O 88%", "motion": "stretches S–O"}, {"frequency_cm-1": 955, "symmetry": "Bg", "relative_intensity": null, "raman_active": true, "kinetic_energy": "O 91%", "motion": "stretches S–O"}, {"frequency_cm-1": 957, "symmetry": "Au (∥ b)", "relative_intensity": 0, "raman_active": false, "kinetic_energy": "O 87%", "motion": "stretches S–O"}, {"frequency_cm-1": 961, "symmetry": "Au (∥ b)", "relative_intensity": 15, "raman_active": false, "kinetic_energy": "O 76%, S 24%", "motion": "stretches S–O"}, {"frequency_cm-1": 962, "symmetry": "Bu (⊥ b)", "relative_intensity": 73, "raman_active": false, "kinetic_energy": "O 66%, S 34%", "motion": "stretches S–O antisymmetrically"}, {"frequency_cm-1": 964, "symmetry": "Ag", "relative_intensity": null, "raman_active": true, "kinetic_energy": "O 72%, S 28%", "motion": "stretches S–O antisymmetrically"}, {"frequency_cm-1": 967, "symmetry": "Ag", "relative_intensity": null, "raman_active": true, "kinetic_energy": "O 68%, S 31%", "motion": "stretches S–O antisymmetrically"}, {"frequency_cm-1": 969, "symmetry": "Bu (⊥ b)", "relative_intensity": 10, "raman_active": false, "kinetic_energy": "O 75%, S 24%", "motion": "stretches S–O"}, {"frequency_cm-1": 978, "symmetry": "Bg", "relative_intensity": null, "raman_active": true, "kinetic_energy": "O 64%, S 35%", "motion": "stretches S–O antisymmetrically"}, {"frequency_cm-1": 986, "symmetry": "Bu (⊥ b)", "relative_intensity": 70, "raman_active": false, "kinetic_energy": "O 83%, S 17%", "motion": "stretches S–O"}, {"frequency_cm-1": 989, "symmetry": "Ag", "relative_intensity": null, "raman_active": true, "kinetic_energy": "O 83%, S 16%", "motion": "stretches S–O"}, {"frequency_cm-1": 1037, "symmetry": "Au (∥ b)", "relative_intensity": 74, "raman_active": false, "kinetic_energy": "O 68%, S 32%", "motion": "stretches S–O antisymmetrically"}, {"frequency_cm-1": 1041, "symmetry": "Bg", "relative_intensity": null, "raman_active": true, "kinetic_energy": "O 84%", "motion": "stretches W–O"}, {"frequency_cm-1": 1048, "symmetry": "Au (∥ b)", "relative_intensity": 15, "raman_active": false, "kinetic_energy": "O 90%", "motion": "stretches W–O"}, {"frequency_cm-1": 1051, "symmetry": "Ag", "relative_intensity": null, "raman_active": true, "kinetic_energy": "O 89%", "motion": "stretches W–O"}, {"frequency_cm-1": 1055, "symmetry": "Bu (⊥ b)", "relative_intensity": 40, "raman_active": false, "kinetic_energy": "O 91%", "motion": "stretches W–O"}, {"frequency_cm-1": 1086, "symmetry": "Bg", "relative_intensity": null, "raman_active": true, "kinetic_energy": "O 69%, S 30%", "motion": "stretches S–O antisymmetrically"}, {"frequency_cm-1": 1119, "symmetry": "Ag", "relative_intensity": null, "raman_active": true, "kinetic_energy": "O 73%, S 25%", "motion": "stretches S–O antisymmetrically"}, {"frequency_cm-1": 1122, "symmetry": "Bg", "relative_intensity": null, "raman_active": true, "kinetic_energy": "O 74%, S 24%", "motion": "stretches S–O antisymmetrically"}, {"frequency_cm-1": 1187, "symmetry": "Au (∥ b)", "relative_intensity": 17, "raman_active": false, "kinetic_energy": "O 67%, S 33%", "motion": "stretches S–O antisymmetrically"}, {"frequency_cm-1": 1187, "symmetry": "Bu (⊥ b)", "relative_intensity": 63, "raman_active": false, "kinetic_energy": "O 64%, S 35%", "motion": "stretches S–O antisymmetrically"}, {"frequency_cm-1": 1374, "symmetry": "Au (∥ b)", "relative_intensity": 3, "raman_active": false, "kinetic_energy": "O 59%, S 41%", "motion": "stretches S–O antisymmetrically"}, {"frequency_cm-1": 1376, "symmetry": "Bu (⊥ b)", "relative_intensity": 100, "raman_active": false, "kinetic_energy": "O 59%, S 41%", "motion": "stretches S–O antisymmetrically"}, {"frequency_cm-1": 1383, "symmetry": "Ag", "relative_intensity": null, "raman_active": true, "kinetic_energy": "O 58%, S 42%", "motion": "stretches S–O antisymmetrically"}, {"frequency_cm-1": 1389, "symmetry": "Bg", "relative_intensity": null, "raman_active": true, "kinetic_energy": "O 58%, S 42%", "motion": "stretches S–O antisymmetrically"}, {"frequency_cm-1": 1405, "symmetry": "Bg", "relative_intensity": null, "raman_active": true, "kinetic_energy": "O 58%, S 42%", "motion": "stretches S–O antisymmetrically"}, {"frequency_cm-1": 1408, "symmetry": "Ag", "relative_intensity": null, "raman_active": true, "kinetic_energy": "O 58%, S 42%", "motion": "stretches S–O antisymmetrically"}, {"frequency_cm-1": 1410, "symmetry": "Bu (⊥ b)", "relative_intensity": 30, "raman_active": false, "kinetic_energy": "O 58%, S 42%", "motion": "stretches S–O antisymmetrically"}, {"frequency_cm-1": 1411, "symmetry": "Au (∥ b)", "relative_intensity": 3, "raman_active": false, "kinetic_energy": "O 58%, S 42%", "motion": "stretches S–O antisymmetrically"}]}, "ground_state": {"method": "r²SCAN+rVV10", "program": "dft", "energy_above_hull_meV_per_atom": 0, "magnetic_order": "none"}, "notes_on_the_results": {"notes": ["The Born charges, as means over directions and each element's atoms, are 4.52 for W, 3.59 for S and −1.30 for O. A line's dipole needn't follow from the mean Born charges, since their principal values run from 1.95 to 5.66 for S and from −4.20 to −0.49 for O.", "The remaining notes are on the crystal's structure and ground state.", "The ground state's band edges weren't searched for again with spin–orbit coupling, so its gap with that may be too wide."]}, "run_times": {"this_property": ["r²SCAN+rVV10 finite-difference Γ-point phonons with their ground state (48 atoms, 20 k-points): 13 min on 16 vCPUs (AMD EPYC).", "r²SCAN DFPT permittivity and Born charges with their ground state (48 atoms, 20 k-points, further k-points of its own for the field's response): 43 s on 16 vCPUs (AMD EPYC).", "Together these used 3.5 vCPU-hours."]}}